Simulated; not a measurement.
{"formula": "Y2O2(O2)", "space_group": "C2/m", "property": "quasiparticle band gap", "method": {"name": "G₀W₀ from r²SCAN, without phonons or spin–orbit coupling, but for the values that name the coupling", "program": "dft", "known_error": "In our tests on 25 oxides such as SnO₂, CaO and LaAlO₃, G₀W₀ from r²SCAN missed 12 measured band gaps by 0.4 eV on average, either way, and lay 0.3 above 13 edges of absorption."}, "notes": ["For the gap with spin–orbit coupling, each band edge is moved as the coupling moves it in r²SCAN.", "Excitons absorb light below this gap: by some tens of meV in a covalent semiconductor, by up to several tenths of an eV in an oxide, and by 1 to 4 eV where molecular ions or separate groups, such as NO₂⁻ or VO₄³⁻, hold them.", "The DFT code gives the quasiparticle levels, and our own scripts extrapolate them in plane waves and k-points and interpolate them onto a denser mesh of k-points.", "Coordinates of k are in the reciprocal axes of the conventional cell."], "caution": "Some of these results are doubtful; see the notes after them.", "structure": {"cell": {"a": 6.697, "b": 3.751, "c": 6.188, "beta": 96.79}, "sites": [["Y", "4i", 0.1875, 0, 0.2294], ["O", "4i", 0.1477, 0, 0.8546], ["O", "4i", 0.4104, 0, 0.559]], "relaxed_in": "r²SCAN", "starting_structure": "a calculated one from the Open Quantum Materials Database"}, "values": {"band_gap_eV": 6.49, "gap_type": "indirect", "valence_top_at": "zone-boundary point k = (0.5, 0.5, −0.5)", "conduction_bottom_at": "near k = (1, 0.33, −0.5)", "least_direct_gap_eV": 6.66, "least_direct_gap_at": "near k = (1, 0.33, −0.5)", "numerical_error_eV": 0.08, "quasiparticle_weight_at_valence_top": 0.78, "quasiparticle_weight_at_conduction_bottom": 0.83, "gap_between_the_same_states_in_r²SCAN_eV": 4.53, "gap_between_the_same_states_with_bare_exchange_eV": 14.8, "band_gap_with_spin_orbit_eV": 6.49, "least_direct_gap_with_spin_orbit_eV": 6.66}, "ground_state": {"method": "r²SCAN", "program": "dft", "energy_above_hull_meV_per_atom": 1, "band_gap_eV": 4.36, "magnetic_order": "none"}, "notes_on_the_results": {"notes": ["Those differ slightly, which adds to the error of any difference between the runs, and can by itself fail a check.", "In r²SCAN the conduction-band bottom is at the zone-boundary point k = (0, 0, 0.5), where G₀W₀'s band is too near its own bottom to tell which is lower.", "In r²SCAN, G₀W₀'s two edge states lie 0.16 eV farther apart than r²SCAN's own band edges.", "On 192 k-points, with the screening and the empty bands cut off at 100 eV, G₀W₀'s gap is an unconverged 6.05 eV. Extrapolating the mesh, from 100 and 192 points, changes that by −0.01 eV. Extrapolating the basis, by runs with harder PAW files and cutoffs of up to 400 eV on a coarser mesh, and by a remainder that is fitted to higher cutoffs in small cells, changes it by +0.45 eV. The numerical error is about ±0.08 eV, mostly from the basis.", "Spin–orbit coupling changes r²SCAN's gap by under 0.02 eV."]}, "run_times": {"this_property": ["G₀W₀@r²SCAN quasiparticle energies with their ground state, 3 runs (6 atoms, 198 bands, 100 eV screening cutoff): from 7 s (2×2×2 k-mesh) to 54 s (100 k-points) on 4 vCPUs (AMD EPYC), summing to 76 s.", "G₀W₀@r²SCAN quasiparticle energies with their ground state (6 atoms, 192 k-points, 198 bands, 100 eV screening cutoff): 21 s on 16 vCPUs (AMD EPYC).", "G₀W₀@r²SCAN quasiparticle energies with their ground state, 2 runs (6 atoms, 2×2×2 k-mesh): 62 s (394 bands, 165 eV screening cutoff) and 2.3 min (758 bands, 260 eV screening cutoff) on 4 vCPUs (AMD EPYC).", "G₀W₀@r²SCAN quasiparticle energies with their ground state (6 atoms, 2×2×2 k-mesh, 1,425 bands, 400 eV screening cutoff): 4.2 min on 16 vCPUs (AMD EPYC).", "r²SCAN single point with band energies, 3 runs (6 atoms, 120 k-points): from 4 s (bands at 37 k-points) to 5 s (bands at 2 k-points) on 4 vCPUs, summing to 13 s.", "r²SCAN+SOC single point with band energies (6 atoms, 120 k-points, with a search for the band edges over many further k-points): 21 s on 4 vCPUs (Intel Xeon Platinum 8488C).", "Together these used 93 vCPU-minutes."]}}